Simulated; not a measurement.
{"formula": "ZnCrSF5", "space_group": "P1", "property": "relaxed structure and formation energy", "method": {"name": "r²SCAN+U (U = 1 eV on Cr)", "program": "dft", "known_error": "On oxides and halides with a U in our tests, it missed measured formation enthalpies by 0.03 eV per atom and volumes by 1% on average. Its competing phases and elements may have used any of our builds. Put on one zero, their energies agreed within 0.13 meV per atom in nine of ten, but about one magnetic run in fifty ended in another state."}, "notes": ["The hull is built from a list of measured and predicted phases of these elements, in the same method. Most of those were relaxed by a learned potential and then loosely by DFT, which in a few left the potential's cell as it was.", "The energies of the metals with a U, and of O₂, F₂ and Cl₂, each have a shift that is fitted to measured formation enthalpies.", "In our tests on fluorides of Cr and Co, the method favoured the metal's higher valence by about 0.2 eV per metal atom, which bears on the energy above the hull.", "A label such as Zn1 counts that element's sites, in the structure's order.", "The formation energy is relative to hcp Zn, Cr's fitted energy, orthorhombic S₈ and F₂'s fitted energy.", "In our tests on five chlorides and bromides, the gap in r²SCAN with a U was up to 1.5 eV too narrow. We have tested no fluoride, whose gap may be several eV too narrow.", "r²SCAN+U can choose the wrong magnetic order, or give one to a crystal that really has none."], "caution": "Some of these results are doubtful; see the notes after them.", "values": {"formation_energy_eV_per_atom": -2.324, "energy_above_hull_meV_per_atom": 175, "band_gap_eV": 1.59, "gap_is_direct": false, "least_direct_gap_eV": 1.71, "density_g_per_cm3": 3.15, "volume_Å3_per_atom": 16.12, "magnetic_order": "ferrimagnetic", "kind_of_order_is_decided_in_this_method": true, "net_moment_μB_per_formula_unit": 0.0, "dimensions_of_bonding": 3, "is_polar": true, "nearest_neighbours_Å": {"Cr–F": 1.89, "S–S": 1.93, "Zn–F": 1.93, "S–F": 1.95}, "neighbours": {"Zn1": "4 F (2 at 1.96, 1 at 1.99 and 1 at 2.00 Å) and 1 S at 2.45 Å [ZnF₄S square pyramid]", "Zn2": "3 F (1 at 1.93, 1 at 1.95 and 1 at 1.96 Å) and 1 S at 2.32 Å [ZnF₃S tetrahedron, angles 102 to 125°]", "Cr1 and Cr2": "6 F at 1.89 to 1.95 Å [CrF₆ octahedron, angles 84 to 96°]", "S1": "1 S at 1.93 Å and 1 Zn at 2.32 Å (S–S–Zn 100°)", "S2": "1 S at 1.93 Å, 1 F at 1.95 Å (S–S–F 109°) and 1 Zn at 2.45 Å", "F1, F3, F4, F5, F7, F8 and F10": "1 Cr at 1.89 to 1.94 Å and 1 Zn at 1.93 to 2.00 Å (Cr–F–Zn 117 to 146°)", "F2": "1 S at 1.95 Å and 1 Cr at 1.95 Å (S–F–Cr 125°)", "F6 and F9": "2 Cr at 1.90 to 1.92 Å (138 to 139° apart)"}, "shortest_distances_of_other_pairs_Å": {"Zn–Cr": 3.31, "Cr–Cr": 3.57}, "lowest_mixture_of_other_formulas": [{"formula": "CrF3", "space_group": "R-3c", "share_of_atoms": 0.5, "formation_energy_eV_per_atom": -3.044, "structure_is_from": "the Materials Project"}, {"formula": "ZnF2", "space_group": "P4_2/mnm", "share_of_atoms": 0.375, "formation_energy_eV_per_atom": -2.605, "structure_is_from": "the Materials Project"}, {"formula": "S", "share_of_atoms": 0.125}], "energy_above_that_mixture_meV_per_atom": 175}, "structure": {"cell": {"a": 6.148, "b": 6.894, "c": 7.156, "alpha": 62.41, "beta": 79.26, "gamma": 95.75}, "sites": [["Zn", "1a", 0, 0, 0], ["Zn", "1a", 0.4246, 0.3697, 0.3742], ["Cr", "1a", 0.9195, 0.4895, -0.0137], ["Cr", "1a", 0.9191, 0.4747, 0.4943], ["S", "1a", 0.2342, 0.0715, 0.3584], ["S", "1a", 0.3343, 0.177, 0.0483], ["F", "1a", 0.2426, 0.5816, 0.3863], ["F", "1a", 0.2197, 0.4447, 0.8927], ["F", "1a", 0.6333, 0.5423, 0.0818], ["F", "1a", 0.5989, 0.3447, 0.5787], ["F", "1a", 0.8579, 0.7472, 0.2931], ["F", "1a", 0.8826, 0.5793, 0.7012], ["F", "1a", 0.8085, 0.1845, 0.0739], ["F", "1a", 1.063, 0.7872, -0.1019], ["F", "1a", 0.9484, 0.3821, 0.2781], ["F", "1a", 0.9916, 0.2019, 0.692]], "relaxed_in": "r²SCAN+U (U = 1 eV on Cr)", "before_relaxation": {"source": "a calculated one from the Alexandria database", "space_group": "P1", "cell": {"a": 6.064, "b": 6.466, "c": 7.344, "alpha": 71.08, "beta": 78.48, "gamma": 77.21}, "sites": [["Zn", "1a", 0, 0, 0], ["Zn", "1a", 0.3237, 0.3333, 0.4486], ["Cr", "1a", 0.7716, 0.4782, 0.0857], ["Cr", "1a", 0.7768, 0.4587, 0.592], ["S", "1a", 0.2354, 0.0282, 0.3738], ["S", "1a", 0.2995, 0.1063, 0.0955], ["F", "1a", 0.0723, 0.5595, 0.521], ["F", "1a", 0.0874, 0.4128, 0.9713], ["F", "1a", 0.4536, 0.5321, 0.1995], ["F", "1a", 0.5184, 0.2988, 0.6416], ["F", "1a", 0.6102, 0.7276, 0.4657], ["F", "1a", 0.6789, 0.5422, 0.833], ["F", "1a", 0.7498, 0.1709, 0.1389], ["F", "1a", 0.816, 0.7821, 0.0298], ["F", "1a", 0.8684, 0.3858, 0.3437], ["F", "1a", 0.9744, 0.1682, 0.724]]}}, "notes_on_the_results": {"notes": ["DFT reaches this structure both by itself and after a learned potential has taken the relaxation's first steps. No distortion of lower symmetry was looked for, except any that an order of spins or orbitals brings, so the crystal may be unstable against one.", "The crystal's relaxation moved far from the starting structure.", "Through its 4 F, Zn1 shares corners with 4 Cr. Through its 3 F, Zn2 shares corners with 3 Cr. Through its 6 F, Cr1 shares corners with 3 Zn and 2 Cr (Cr–F–Cr 138 to 139°). Through its 6 F, Cr2 shares corners with 4 Zn and 2 Cr (Cr–F–Cr 138 to 139°). That count leaves out S.", "Its opposed Cr moments are equal, as in an antiferromagnet, and it counts as ferrimagnetic only because no symmetry relates their sites.", "Occupations of the d shells' natural orbitals, out of 1 for each spin, with U = 1 eV on Cr: Cr1, majority 0.97 × 3, 0.25, 0.23 and minority 0.20, 0.19, 0.09 × 2, 0.08; Cr2, majority 0.97 × 3, 0.24, 0.23 and minority 0.20, 0.19, 0.09 × 2, 0.08.", "The band gap runs from the top of the valence bands at the zone-boundary point k = (0, 0.5, 0) in the spin of the negative moments to the bottom of the conduction bands at the zone-boundary point k = (0.5, 0.5, 0.5) in the other. The least direct gap within one spin lies at the zone-boundary point k = (0, 0.5, 0.5). Here k is in the reciprocal axes of the conventional cell."]}, "run_times": {"relaxation_and_ground_state": ["The learned potential PET-OMat, first guess at the structure, which DFT may not use (16 atoms): 12 s on 4 vCPUs (Intel Xeon).", "r²SCAN+U single point, 33 runs (spin-polarised): from 10 s (16 atoms, 48 k-points, light settings) to 2.1 min (32 atoms, 90 k-points) on 16 vCPUs, summing to 13 min.", "r²SCAN+U single point (16 atoms, 48 k-points, light settings): 33 s on 4 vCPUs (AMD EPYC).", "r²SCAN+U relaxation, 3 runs (16 atoms, spin-polarised): from 10 s (36 k-points, 2 steps) to 31 s (24 k-points, 12 steps) on 16 vCPUs (AMD EPYC), summing to 70 s.", "r²SCAN+U single point with band energies, 2 runs (16 atoms, 180 k-points, spin-polarised): 53 s (bands at 74 k-points) and 66 s (bands at 155 k-points) on 16 vCPUs (AMD EPYC).", "Together these used 4.3 vCPU-hours."]}}